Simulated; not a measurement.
{"formula": "SrSn3", "space_group": "P4mm", "property": "Mössbauer parameters", "of": {"nucleus": "119Sn"}, "method": {"name": "r²SCAN", "program": "dft", "known_error": "In our tests its isomer shifts missed 27 measured ones by 0.12 mm/s on average, and its splittings were typically a quarter off, and too large for tin(II)."}, "notes": ["The parameters are for atoms at rest. Velocities are for the γ ray of 23.87 keV. The splitting has the sign of eQVzz, for the excited level's tabulated quadrupole moment Q of −132 mb (Stone, IAEA, INDC(NDS)-0833, 2021). A site's number counts its element's sites in the structure's order.", "The isomer shift is against CaSnO₃ or SnO₂, from the density at the nucleus by a straight line that is fitted to the measured shifts of 27 sites. How well it ranks similar crystals hasn't been tested.", "Spin–orbit coupling is left out, which can move the gradients at and beside Sn. In our tests it moved some heavy elements' by next to nothing, and Bi's in Bi₂Se₃ by over half.", "The remaining notes are on the crystal's structure and ground state.", "r²SCAN puts grey tin, the reference for Sn, about 0.1 eV per atom too far below white tin, the metal (against the real difference in Mehl et al., arXiv:2010.07168). So a metal's formation energy can be about 0.1 eV too high for each Sn atom, as our fit to measured intermetallics also finds, with a wide scatter. That changes its energy above the hull only where elemental Sn is a competing phase."], "values": {"sites": {"Sn1": {"isomer_shift_mm_per_s": 2.47, "quadrupole_splitting_mm_per_s": -0.37, "Vzz_1e21_V_per_m2": 4.47, "asymmetry": 0, "Vzz_axis": "along c"}, "Sn2": {"isomer_shift_mm_per_s": 2.58, "quadrupole_splitting_mm_per_s": -1.07, "Vzz_1e21_V_per_m2": 12.1, "asymmetry": 0.65, "Vzz_axis": "at right angles to c"}}, "mean_isomer_shift_mm_per_s": 2.54}, "structure": {"cell": {"a": 4.749, "c": 5.327}, "sites": [["Sr", "1a", 0, 0, 0], ["Sn", "1b", 0.5, 0.5, 0.1466], ["Sn", "2c", 0.5, 0, 0.5197]], "relaxed_in": "r²SCAN", "starting_structure": "a calculated one from the Open Quantum Materials Database"}, "ground_state": {"method": "r²SCAN", "program": "dft", "energy_above_hull_meV_per_atom": 53, "magnetic_order": "none"}, "notes_on_the_results": {"notes": ["By Löwdin's projections, Sn1's valence shell holds 1.48 s and 2.56 p electrons, of which the p orbital along the axis of Vzz holds 0.82 electrons, and the two across it 0.87 each on average; Sn2's valence shell holds 1.53 s and 2.47 p electrons, of which the p orbital along the axis of Vzz holds 0.70 electrons, and the two across it 0.89 each on average. These counts move charge from anions to cations, so they compare only between sites with like neighbours, and to about 0.03 electron. In our tests an imbalance of under 0.2 electron followed the gradient poorly. In a few test crystals an s electron was worth about +3.6 mm/s of shift, and a p electron −0.4."]}, "run_times": {"this_property": ["r²SCAN single point with electric field gradients (4 atoms, 8,424 k-points): 14 s on 16 vCPUs (AMD EPYC).", "r²SCAN single point with electric field gradients (4 atoms, 3,168 k-points): 56 s on 4 vCPUs (Intel Xeon).", "r²SCAN single point (4 atoms, 1,764 k-points): 32 s on 4 vCPUs (Intel Xeon).", "Together these used 9.6 vCPU-minutes."]}}